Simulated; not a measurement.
{"formula": "Mg6CuIn", "space_group": "I4/mmm", "property": "plasma frequency and Fermi velocity", "method": {"name": "r²SCAN", "program": "The DFT code and BoltzTraP2 26.3.1", "known_error": "In our tests on 28 metals, its plasma frequencies missed the measured ones by 13% in the median and were mostly too high, most of all in the magnets Fe and FeSn, at 1.7 and 2.6 times the measured."}, "notes": ["BoltzTraP2 interpolated the bands from 302 irreducible k-points. The sums over the Fermi surface are at 300 K, without spin–orbit coupling. The plasma frequency is Drude's, unscreened. All electrons are taken to have one mean free path λ, which isn't calculated. Correlations that make electrons heavier are left out."], "structure": {"cell": {"a": 4.431, "c": 16.87}, "sites": [["Mg", "4e", 0, 0, 0.2494], ["Mg", "8g", 0, 0.5, 0.113], ["Cu", "2a", 0, 0, 0], ["In", "2b", 0, 0, 0.5]], "relaxed_in": "r²SCAN", "starting_structure": "a calculated one from the Alexandria database"}, "values": {"plasma_frequency_eV": 7.32, "rms_fermi_velocity_1e5_m_per_s": 11.0, "resistivity_times_mean_free_path_1e-16_ohm_m2": 10.4, "lowest_plasma_frequency_eV": 7.28, "highest_plasma_frequency_eV": 7.41, "resistivity_times_mean_free_path_along_best_axis_1e-16_ohm_m2": 10.1, "resistivity_times_mean_free_path_along_worst_axis_1e-16_ohm_m2": 10.5}, "ground_state": {"method": "r²SCAN", "program": "dft", "energy_above_hull_meV_per_atom": 86, "magnetic_order": "none"}, "notes_on_the_results": {"notes": ["The plasma frequency is 7.28 eV in the ab plane and 7.41 along c, with a root mean square of 7.32. On their own k-mesh, these sums have 0.35 states per eV and atom at the Fermi level.", "The resistivity times λ is 10.5 × 10⁻¹⁶ Ω m² in the ab plane and 10.1 along c, with a harmonic mean of 10.4."]}, "run_times": {"this_property": ["r²SCAN single point with band energies (8 atoms, 400 k-points, bands at 60 k-points): 12 s on 4 vCPUs (AMD EPYC).", "r²SCAN single point with band energies, 4 runs (8 atoms, 400 k-points): from 8 s (bands at 302 k-points) to 11 s (bands at 320 k-points) on 16 vCPUs (AMD EPYC), summing to 36 s.", "BoltzTraP2, band interpolation and Boltzmann transport, 3 runs (8 atoms, 7 bands): from 13 s (157 irreducible k-points) to 20 s (302 irreducible k-points) on 4 vCPUs (AMD EPYC), summing to 48 s.", "Together these used 14 vCPU-minutes."]}}